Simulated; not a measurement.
{"formula": "YZr3", "space_group": "Cmcm", "property": "relaxed structure and formation energy", "method": {"name": "r²SCAN", "program": "dft", "known_error": "On alloys and other crystals with few anions or none in our tests, it missed measured formation enthalpies by 0.05 eV per atom and volumes by 1.5% on average. Its competing phases and elements may have used any of our builds. Put on one zero, their energies agreed within 0.13 meV per atom in nine of ten, but about one magnetic run in fifty ended in another state."}, "notes": ["A learned potential took the relaxation's first steps, and DFT finished it. No distortion of lower symmetry was looked for, except any that an order of spins or orbitals brings, so the crystal may be unstable against one.", "The hull is built from a list of measured and predicted phases of these elements, in the same method. Most of those were relaxed by a learned potential and then loosely by DFT, which in a few left the potential's cell as it was.", "In our tests the cohesive energies of 22 transition metals missed by 0.4 eV per atom on average, and a compound carries its elements' errors in proportion.", "The states at the Fermi level are averaged over about 0.1 eV.", "A label such as Zr1 counts that element's sites, in the structure's order.", "The formation energy is relative to hcp Y (ferromagnetic in r²SCAN, unlike the real metal; the moments lower that metal by about 40 meV per Y atom) and ω-Zr (lower in r²SCAN than its usual form)."], "structure": {"cell": {"a": 6.708, "b": 11.568, "c": 5.221}, "sites": [["Y", "4c", 0, 0.0871, 0.25], ["Zr", "4c", 0, 0.5824, 0.25], ["Zr", "8g", 0.2401, 0.3316, 0.25]], "relaxed_in": "r²SCAN", "before_relaxation": {"source": "a calculated one from the Open Quantum Materials Database", "space_group": "Cmcm", "cell": {"a": 6.65, "b": 11.486, "c": 5.236}, "sites": [["Y", "4c", 0, 0.0864, 0.25], ["Zr", "4c", 0, 0.5823, 0.25], ["Zr", "8g", 0.2413, 0.3314, 0.25]]}}, "values": {"formation_energy_eV_per_atom": 0.08, "energy_above_hull_meV_per_atom": 80, "cohesive_energy_eV_per_atom": 5.22, "band_gap_eV": 0.0, "states_at_fermi_level_per_eV_per_atom": 0.64, "unenhanced_sommerfeld_coefficient_mJ_per_K2_per_mol_of_atoms": 1.51, "density_g_per_cm3": 5.94, "volume_Å3_per_atom": 25.32, "magnetic_order": "none", "dimensions_of_bonding": 3, "is_polar": false, "nearest_neighbours_Å": {"Zr–Zr": 3.22, "Y–Zr": 3.26}, "neighbours": {"Y": "10 Zr at 3.26 to 3.43 Å and 2 Y at 3.30 Å [anticuboctahedron]", "Zr1": "10 Zr at 3.22 to 3.37 Å and 2 Y at 3.35 Å [anticuboctahedron]", "Zr2": "8 Zr at 3.22 to 3.49 Å and 4 Y (1 at 3.26, 2 at 3.28 and 1 at 3.43 Å) [anticuboctahedron]"}, "lowest_mixture_of_other_formulas": [{"formula": "Zr", "share_of_atoms": 0.75}, {"formula": "Y", "share_of_atoms": 0.25}], "energy_above_that_mixture_meV_per_atom": 80}, "notes_on_the_results": {"notes": ["Another structure of this formula, one from OQMD in space group Pmmn, lies 3 meV per atom below the crystal, which counts as a tie, and has nearly the same volume.", "No lower state came from starting with parallel or opposed spins."]}, "run_times": {"relaxation_and_ground_state": ["The learned potential PET-MAD, first guess at the structure, which DFT may not use (8 atoms): 12 s on 4 vCPUs (AMD EPYC).", "r²SCAN single point, 9 runs (8 atoms): from 7 s (160 k-points, light settings) to 31 s (160 k-points, spin-polarised, light settings) on 4 vCPUs, summing to 2.5 min.", "r²SCAN single point, 4 runs (16 atoms, spin-polarised, light settings): from 10 s (80 k-points) to 18 s (126 k-points) on 16 vCPUs (AMD EPYC), summing to 53 s.", "r²SCAN relaxation, 2 runs (8 atoms): 7 s (192 k-points, 5 steps) and 11 s (420 k-points, 4 steps) on 16 vCPUs (AMD EPYC).", "r²SCAN single point with band energies (8 atoms, 252 k-points, bands at 202 k-points): 7 s on 16 vCPUs (AMD EPYC).", "Together these used 32 vCPU-minutes."]}}